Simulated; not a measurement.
{"formula": "GaTi2V2S8", "space_group": "Imm2", "property": "magnetic ground state among collinear orders", "method": {"name": "r²SCAN", "program": "dft", "known_error": "On metals of V to Ni other than oxides and halides in our tests, it told rightly whether a magnet has a net moment or is an antiferromagnet in 82 of 96, made strong magnets' net moments 14% too large on average, and gave moments to 13 of 22 that have no magnetic order. Its competing phases and elements may have used any of our builds. Put on one zero, their energies agreed within 0.13 meV per atom in nine of ten, but about one magnetic run in fifty ended in another state."}, "notes": ["The moments are spins alone, and a site's is that within a sphere whose radius is about 0.4 of its atom's shortest bond.", "A label such as S3 counts that element's sites, in the structure's order.", "Plain r²SCAN's moments in the antiferromagnetic metals that we tested were about right where the measured ones are large, but 1 to 2 μB too high where those are about 2 μB or less. Plain r²SCAN also gives moments, small or large, to many metals that have no magnetic order."], "caution": "Some of these results are doubtful; see the notes after them.", "structure": {"cell": {"a": 6.979, "b": 7.026, "c": 9.966}, "sites": [["Ga", "2a", 0, 0, 0], ["Ti", "4d", 0, 0.2281, 0.3858], ["V", "4c", 0.2188, 0, 0.6064], ["S", "4c", 0.244, 0, 0.3669], ["S", "4c", 0.2599, 0, 0.858], ["S", "4d", 0, 0.2558, 0.6171], ["S", "4d", 0, 0.2737, 0.1262]], "relaxed_in": "r²SCAN", "starting_structure": "a calculated one from the Materials Project"}, "values": {"magnetic_order": "antiferromagnetic", "kind_of_order_is_decided_in_this_method": true, "net_moment_μB_per_formula_unit": 0.0, "site_moments_μB": {"Ti": [0.27, -0.27], "V": [1.74, -1.74], "S3": [0.05, -0.05]}, "list_of_orders": [{"order": "the ground state's order (spins opposed in none of the V–V pairs at 3.05 Å, none at 3.92 Å and all at 6.11 Å)", "energy_meV_per_magnetic_atom": -9.3}, {"order": "spins opposed in none of the V–V pairs at 3.05 Å, none at 3.92 Å and half at 6.11 Å", "energy_meV_per_magnetic_atom": -8.5}, {"order": "spins opposed in none of the V–V pairs at 3.05 Å, all at 3.92 Å and half at 6.11 Å", "energy_meV_per_magnetic_atom": -8.0}, {"order": "parallel spins", "energy_meV_per_magnetic_atom": 0}, {"order": "spins opposed in all of the V–V pairs at 3.05 Å, all at 3.92 Å and none at 6.11 Å", "energy_meV_per_magnetic_atom": 84}]}, "ground_state": {"method": "r²SCAN", "program": "dft", "energy_above_hull_meV_per_atom": 0}, "notes_on_the_results": {"notes": ["By their coarse meshes of k-points, the list's energies can be several meV off.", "Spins are parallel out to 3.92 Å, and opposed in all of the V–V pairs at 6.11 Å and in none at 6.98 Å. The spins form alternating (001) layers, 5.0 Å apart.", "This is the lowest state found from nine collinear starts. The list's distances and energies, per V, are from rougher runs with fewer k-points, on the structure relaxed from parallel spins. With the full k-points, and relaxed only where that promised a gain, this state lies 8.7 meV per V below parallel spins. Relaxing this order promised next to no gain, so its structure is the one to which the parallel start relaxed. The list leaves out further states, from +91 up.", "The ground state's bands, in r²SCAN, touch or overlap only slightly, and that functional can close a real gap."]}}